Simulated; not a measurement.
{"formula": "HfAgB", "space_group": "Cmcm", "property": "orbital make-up of the electronic states", "method": {"name": "r²SCAN, with Löwdin's projections of the states", "program": "our DFT code", "known_error": "In our tests on 61 crystals, our DFT code and VASP agreed within 0.05 eV on a centre and 1 point on a share nine times in ten, but another choice of orbitals often changes a share by 10 to 60% of itself, and typically moves a centre by 0.1 eV, or by 0.3 for an early metal's d and 0.7 for a metal's p."}, "notes": ["Our DFT code projects the states on free atoms' orbitals, made orthogonal by Löwdin's method, and our own script averages over energy, so counts and shares are approximate.", "A shell's centre is the mean energy of the middle 80% of its filled states, over all its element's atoms, and its marks are the means around their 10% and 90% points. Its count includes its share of the bonds, so a formally empty shell has one too.", "Energies are from the Fermi level, and states are counted down to −12 eV, or −17 for Hf 5d and B 2p. A shell may have gaps between its marks, so its centre is a mean and needn't be a level. Weight in a distant band can pull a mark far out, and the centre too.", "Densities of states are of both spins, and are converged to about 5%, except beside narrow peaks and in dips. Those at the Fermi level are averaged over about 0.1 eV, so beside a steep edge they take in its tail.", "The rest of the states lies in shells that aren't named, such as most elements' outer s, or in no orbital, as between the atoms. Most metals' empty p shells aren't projected on, so their neighbours' counts and shares take in part of that weight.", "These states are calculated without spin–orbit coupling, which would split Hf 5d."], "values": {"filled_shells": {"Hf 5d": {"electrons_per_atom": 3.1, "centre_eV": -2.91, "lower_mark_eV": -7.4, "upper_mark_eV": -0.5}, "Ag 4d": {"electrons_per_atom": 9.7, "centre_eV": -5.46, "lower_mark_eV": -6.6, "upper_mark_eV": -4.1}, "B 2p": {"electrons_per_atom": 2.6, "centre_eV": -4.08, "lower_mark_eV": -8.2, "upper_mark_eV": -1.4}}, "states_at_the_fermi_level_per_eV_per_atom": 0.26, "mean_states_per_eV_per_atom_in_ranges_from_the_fermi_level": {"−1.5 to 0 eV": 0.38, "−0.3 to 0 eV": 0.3, "0 to 0.3 eV": 0.22, "0 to 1.5 eV": 0.27}, "shares_at_the_fermi_level_percent": {"Hf 5d": 67, "B 2p": 9, "Ag 4d": 6, "the rest": 18}, "states_at_the_fermi_level_per_eV_per_atom_of_its_element": {"Hf 5d": 0.52, "Ag 4d": 0.043, "B 2p": 0.073}}, "structure": {"cell": {"a": 3.544, "b": 14.912, "c": 3.181}, "sites": [["Hf", "4c", 0, 0.087, 0.25], ["Ag", "4c", 0, 0.298, 0.25], ["B", "4c", 0, 0.4711, 0.25]], "relaxed_in": "r²SCAN", "starting_structure": "a calculated one from the Alexandria database"}, "ground_state": {"method": "r²SCAN", "program": "our DFT code", "energy_above_hull_meV_per_atom": 44, "magnetic_order": "none"}, "notes_on_the_results": {"notes": ["Within 1.5 eV of the Fermi level the density of states, per eV and atom and averaged over about 0.1 eV, is highest (0.55) at −1.00 eV. Within 1.5 eV of the Fermi level it is lowest (0.16) at +0.35 eV."]}, "run_times": {"this_property": ["Our DFT code, r²SCAN single point with density of states (6 atoms, 1,100 k-points, 7,581-point k-mesh for the density of states): 42 s on 16 vCPUs (Intel Xeon)."]}}